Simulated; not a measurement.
{"formula": "PtPb", "space_group": "P6_3/mmc", "property": "surface energy and work function", "of": {"face": "(1 0 -1 0)", "termination": "Pb, with 2 Pt at 1.25 Å beneath it as cut"}, "method": {"name": "r²SCAN on a slab", "program": "our DFT code", "known_error": "In our r²SCAN tests, work functions were 0.2 eV too low on average and up to 0.7 (37 faces of 16 crystals), and five elements' mean surface energies within 21% of measurement; compounds' are untested."}, "notes": ["The surface stress is rough: in our test on one face of a metal, it went from 0.8 to 1.9 N/m with the mesh and the thickness.", "The cut breaks 16.8 Pt–Pb (2.85 Å) bonds per nm², for the two new faces together.", "The slab is bare and stoichiometric. A learned potential (PET-OMat) chose its cut and starting positions, from which r²SCAN relaxed it. A reconstruction may have been missed, and no other thickness was tried.", "The values leave out spin–orbit coupling."], "caution": "The crystal's structure or ground state is in some doubt; see the notes after the results.", "structure": {"cell": {"a": 4.32, "c": 5.522}, "sites": [["Pt", "2a", 0, 0, 0], ["Pb", "2c", "1/3", "2/3", 0.25]], "relaxed_in": "r²SCAN", "starting_structure": "a calculated one from the Materials Project", "slab": {"atoms": 16, "thickness_A": 15.0, "surface_cell": {"a": 4.32, "b": 5.52, "gamma": 90.0}}}, "values": {"surface_energy_J_per_m2": 0.73, "work_function_eV": 4.1, "tensile_surface_stress_averaged_over_directions_N_per_m": 0.9, "outer_atoms_move_out_from_slab_middle_A": {"Pb": -0.07}}, "ground_state": {"method": "r²SCAN", "program": "our DFT code", "energy_above_hull_meV_per_atom": 0, "magnetic_order": "none"}, "repeats": [{"of": "a slab", "report": ["VASP repeated this slab, with its atoms where our DFT code left them. Its figures, with our DFT code's in brackets, are: surface energy 0.72 J/m² (0.73 J/m²); surface stress 0.9 N/m (0.9 N/m); work function 4.10 eV (4.10 eV).", "Its runs were for 2 slabs together."]}], "notes_on_the_results": {"notes": ["The remaining notes are on the crystal's structure and ground state.", "Learned potentials relaxed some other structures of this formula and put them higher, and DFT didn't calculate them, so one may still be lower."]}, "run_times": {"this_property": ["The learned potential PET-OMat, first guess at the structure, which DFT may not use (4 atoms): 10 s on 4 vCPUs (AMD EPYC).", "The learned potential PET-OMat, screening and relaxations of candidate slabs, 3 runs (at most 112 atoms): from 30 s (1 face) to 1.8 min (13 faces) on 16 vCPUs (AMD EPYC), summing to 3.0 min.", "Our DFT code, r²SCAN relaxation in a fixed cell (16 atoms, 63 k-points, cell with vacuum, 4 steps): 88 s on 4 vCPUs (Intel Xeon Platinum 8259CL).", "Our DFT code, r²SCAN single point (16 atoms, 130 k-points, cell with vacuum): 20 s on 16 vCPUs (Intel Xeon).", "Our DFT code, r²SCAN single point (4 atoms, 2,340 k-points): 31 s on 4 vCPUs (AMD EPYC 9R45).", "Our DFT code, r²SCAN relaxation in a fixed cell, 4 runs (cell with vacuum): from 8 s (12 atoms, 81 k-points, 5 steps) to 87 s (40 atoms, 30 k-points, 5 steps) on 16 vCPUs (AMD EPYC), summing to 3.7 min.", "Our DFT code, r²SCAN single point, 3 runs: from 13 s (4 atoms, 2,028 k-points) to 73 s (4 atoms, 2,184 k-points) on 4 vCPUs (AMD EPYC), summing to 2.0 min.", "Our DFT code, r²SCAN single point, 5 runs: from 15 s (8 atoms, 1,248 k-points) to 79 s (40 atoms, 56 k-points, cell with vacuum) on 16 vCPUs (AMD EPYC), summing to 3.9 min.", "Together these used 3.2 vCPU-hours.", "These runs were for 5 cuts of its faces together."]}}